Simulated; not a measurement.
{"formula": "SrAg2TiS4", "space_group": "I222", "property": "surface energy and band edges", "of": {"face": "(0 1 1)", "termination": "half a plane of Sr, with S at 0.72 Å beneath it as cut"}, "method": {"name": "r²SCAN on a slab", "program": "dft"}, "notes": ["The cut leaves half of one plane on each side, and a face that ends in a whole plane can have very different values.", "The cut breaks 11.5 Sr–S (3.18 to 3.27 Å) and 5.7 Ag–S (2.75 Å) bonds per nm², for the two new faces together.", "The slab is bare and stoichiometric. A learned potential (PET-OMat) chose its cut and starting positions, from which r²SCAN relaxed it, with its middle held.", "The remaining notes are on the crystal's structure and ground state.", "r²SCAN puts Cu's and Ag's filled d levels too high, so such a compound's gap is typically 0.6 to 1.1 eV too narrow, and can close."], "caution": "Some of these results are doubtful; see the notes after them.", "values": {"surface_energy_J_per_m2": null, "ionisation_energy_eV": null, "electron_affinity_eV": null}, "structure": {"cell": {"a": 6.631, "b": 7.078, "c": 7.799}, "sites": [["Ag", "4i", 0, 0, 0.3118], ["Sr", "2b", 0.5, 0, 0], ["Ti", "2d", 0, 0.5, 0], ["S", "8k", 0.1899, 0.3065, 0.1687]], "relaxed_in": "r²SCAN", "starting_structure": "a calculated one from the Alexandria database", "slab": {"atoms": 64, "thickness_A": 21.0, "surface_cell": {"a": 6.63, "b": 10.53, "gamma": 90.0}}}, "ground_state": {"method": "r²SCAN", "program": "dft", "energy_above_hull_meV_per_atom": 17, "magnetic_order": "none"}, "notes_on_the_results": {"notes": ["More than 3.5 Å below the face, neighbouring atoms move 0.6 Å against each other as the slab relaxes, so it may no longer be a piece of this crystal. So its figures are unreliable, and none is given as a value."], "on_the_method": {"known_error": "None applies, since it gives no value."}}, "run_times": {"this_property": ["The learned potential PET-OMat, first guess at the structure, which DFT may not use (8 atoms): 11 s on 4 vCPUs (Intel Xeon).", "The learned potential PET-OMat, screening and relaxations of candidate slabs, 3 runs (at most 128 atoms): from 45 s (1 face) to 5.8 min (12 faces) on 16 vCPUs, summing to 7.8 min.", "r²SCAN relaxation in a fixed cell, 6 runs (cell with vacuum): from 27 s (24 atoms, 12 k-points, 6 steps) to 84 s (64 atoms, 12 k-points, 6 steps) on 16 vCPUs (AMD EPYC), summing to 4.7 min.", "r²SCAN single point, 7 runs: from 11 s (8 atoms, 200 k-points) to 29 s (24 atoms, 20 k-points, cell with vacuum) on 4 vCPUs (AMD EPYC), summing to 2.2 min.", "r²SCAN single point, 4 runs (cell with vacuum): from 30 s (40 atoms, 20 k-points) to 63 s (64 atoms, 15 k-points) on 16 vCPUs (AMD EPYC), summing to 2.6 min.", "r²SCAN single point with band energies, 3 runs (cell with vacuum): from 41 s (40 atoms, 20 k-points, bands at 16 k-points) to 91 s (64 atoms, 15 k-points, bands at 14 k-points) on 16 vCPUs (AMD EPYC), summing to 2.9 min.", "r²SCAN single point with band energies, 2 runs (8 atoms, bands at 1 k-point): 6 s (108 k-points) and 7 s (96 k-points) on 4 vCPUs (AMD EPYC).", "HSE06 single point, 3 runs: from 14 s (8 atoms, 96 k-points) to 48 s (24 atoms, 9 k-points, cell with vacuum) on 16 vCPUs (AMD EPYC), summing to 1.8 min.", "Together these used 5.5 vCPU-hours.", "These runs were for 3 cuts of its faces together."]}}